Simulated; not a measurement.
{"formula": "Tl2CeCu2S4", "space_group": "C2/m", "property": "refractive index and optical absorption", "method": {"name": "r²SCAN by independent particles, moved to HSE06's gap, without excitons, local fields, phonons or spin–orbit coupling", "program": "dft", "known_error": "In our tests on 54 crystals with direct gaps over 1.2 eV, it missed the refractive index measured below the gap by 3% on average, while Abbe numbers were about a quarter too high, and absorption near the edge was often only half the measured."}, "notes": ["The onsets share the error of HSE06's gap. In our three tests on gaps that end in an empty f level, HSE06 without spin–orbit coupling lay 0 to 1.1 eV above the measured optical gap.", "The remaining notes are on the crystal's structure and ground state.", "r²SCAN leaves the 4f electron of trivalent Ce at the Fermi level, which can make an insulator a metal. A partly filled 4f shell has several states in r²SCAN, and a calculation can end in one that is up to 0.1 eV per atom above the lowest.", "r²SCAN puts Cu's and Ag's filled d levels too high, so such a compound's gap is typically 0.6 to 1.1 eV too narrow, and can close.", "With spin–orbit coupling a gap in r²SCAN is usually too narrow, so it needn't be nearer the real one than the gap without."], "caution": "Some of these results are doubtful; see the notes after them.", "structure": {"cell": {"a": 14.388, "b": 3.964, "c": 7.675, "beta": 109.4}, "sites": [["Tl", "4i", 0.1403, 0, 0.5734], ["Ce", "2a", 0, 0, 0], ["Cu", "4i", 0.3186, 0, 0.0128], ["S", "4i", 0.2003, 0, 0.1669], ["S", "4i", 0.4746, 0, 0.2288]], "relaxed_in": "r²SCAN", "starting_structure": "a calculated one from the Alexandria database"}, "values": {"refractive_index_at_long_wavelengths": 2.89, "electronic_permittivity": 8.33, "refractive_index_at_589_nm": 3.42, "refractive_index_at_589_nm_by_polarisation": {"along b": 3.28, "at 5° from c": 3.28, "nearly perpendicular to the bc plane": 3.68}, "birefringence_at_long_wavelengths": 0.355, "birefringence_at_589_nm": 0.408, "abbe_number": null, "onset_of_direct_absorption_at_1_per_μm_eV": 1.61, "onset_above_band_gap_eV": 0.25, "onset_of_direct_absorption_at_10_per_μm_eV": 2.04, "direct_absorption_at_589_nm_per_μm": 9.5, "efficiency_of_an_ideal_solar_cell_0.5_μm_thick_by_direct_absorption_percent": 23.5}, "ground_state": {"method": "r²SCAN", "program": "dft", "energy_above_hull_meV_per_atom": 0, "magnetic_order": "none"}, "notes_on_the_results": {"notes": ["Every transition is moved up by 1.12 eV, which makes the least direct gap 1.61 eV, as in HSE06. The band gap in HSE06 is 1.36 eV, and without phonons nothing is absorbed between the two.", "The transition across r²SCAN's least direct gap, at Γ, is forbidden or nearly so: its Kane energy 2|p|²/m is under 0.01 eV. The first transition at that point whose mean Kane energy is 1 eV or more lies 2.71 eV higher.", "Some polarisation reaches 1 per μm at 1.61 eV, and at 1.98 eV all of them do, a spread of 0.37 eV. The first polarisation lies along b and the last perpendicular to the ab plane, 90° apart. In between, the strongest absorption falls back to 2.0 per μm, at 1.78 eV.", "Up to 9 eV, the mean ε₂, smoothed by 0.1 eV, has peaks of 6.8 at 2.5 eV and 10 at 4.6 eV.", "Light of 589 nm lies above the direct gap, so the index there is the real part of a complex one, which we haven't tested and which can change fast with the wavelength. The mean index doesn't rise from 656 nm to 486, where it is 3.39 and 3.03, so it has no Abbe number.", "Sunlight (AM1.5G) offers 34.5 mA/cm² above the band gap of 1.36 eV, of which a film 500 nm thick on a mirror, with no reflection at its front, absorbs 24.3 by direct transitions. With only the radiative loss of a perfect absorber with that gap, a film's efficiency would be 23.5%. That is as uncertain as the absorption near the edge.", "The shift exceeds the gap that it corrects, so the strength of the absorption near the edge is uncertain. If p, d or f levels of Tl form a band edge, spin–orbit coupling mixes them, which can brighten a weak or forbidden transition, though not one that parity forbids, and can shrink the spread between polarisations. r²SCAN misplaces the f levels of Ce, so the transitions from or to them are unreliable.", "Spin–orbit coupling, which is left out, narrows the least direct gap by 0.11 eV, and may move the onsets by as much.", "The remaining notes are on the crystal's structure and ground state.", "Its Ce comes out tetravalent, with no moment, which is doubtful in a compound without N, O, F or Cl: in our tests Ce was trivalent in all 30 such compounds that had a gap and a measured structure, though most of their formulas ask for that. So the real crystal, if it exists, may have moments on Ce, and then a narrower gap or none, whatever the method's usual error."]}, "run_times": {"this_property": ["HSE06 single point with band energies (9 atoms, 80 k-points, bands at 5 k-points): 2.9 min on 16 vCPUs (Intel Xeon).", "r²SCAN single point with independent-particle optics (9 atoms, 160 k-points, 80-point k-mesh for the optics, 101 bands, k·p interpolation between the k-points): 35 s on 4 vCPUs (AMD EPYC).", "r²SCAN single point with independent-particle optics (9 atoms, 160 k-points, 1 k-point for the optics, 24 empty bands): 25 s on 4 vCPUs (AMD EPYC).", "Together these used 50 vCPU-minutes."]}}